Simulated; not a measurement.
{"formula": "Y4PNSe2", "space_group": "P2/m", "property": "Bader charges", "method": {"name": "r²SCAN, with Bader's analysis of the density", "program": "our DFT code", "known_error": "In our tests on over 100 crystals, our DFT code's and VASP's mean charges of an element differed by 0.01 e in the median, and by about 0.3 e at most, in perchlorates, where our DFT code's match a calculation with all the electrons."}, "notes": ["Sites are numbered by element in the order of the structure's list, and are given only where an element's atoms differ by 0.05 e or more.", "A Bader charge is not an oxidation state: in a salt it's usually smaller, and in an alloy it also counts how the atoms share the space.", "Our own script averages the atoms' charges, and gives any maximum of the density on a bond between two like atoms of a non-metal or metalloid to those atoms.", "Electrons between the atoms, as in an electride, count as an atom's unless the density has a maximum there."], "values": {"mean_charges_e": {"Y": 1.78, "P": -2.08, "N": -2.06, "Se": -1.49}, "charges_of_unlike_sites_e": {"Se1": -1.45, "Se2": -1.52}, "mean_basin_volumes_Å3": {"Y": 15.2, "P": 28.8, "N": 19.2, "Se": 30.7}}, "structure": {"cell": {"a": 6.706, "b": 3.857, "c": 6.938, "beta": 108.67}, "sites": [["Y", "2m", 0.2818, 0, 0.7924], ["Y", "2n", 0.261, 0.5, 0.2152], ["P", "1a", 0, 0, 0], ["N", "1e", 0.5, 0.5, 0], ["Se", "1f", 0, 0.5, 0.5], ["Se", "1g", 0.5, 0, 0.5]], "relaxed_in": "r²SCAN", "starting_structure": "a calculated one from the Alexandria database"}, "ground_state": {"method": "r²SCAN", "program": "our DFT code", "energy_above_hull_meV_per_atom": 88, "magnetic_order": "none"}, "run_times": {"this_property": ["Our DFT code, r²SCAN single point with Bader charges (8 atoms, 490 k-points): 10 s on 16 vCPUs (Intel Xeon)."]}}